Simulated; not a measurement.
{"material": "P-6m2 MoP(10-11) on Pm-3m YPt₃(100)", "family": "joints between two conductors", "design": {"substrate": "YPt3", "film": "MoP", "fit": 1}, "method": "One abrupt interface between two stoichiometric slabs in vacuum, at 0 K, with the film strained to the substrate. Each crystal was relaxed beforehand in r²SCAN+rVV10 in VASP. The learned potential PET-MAD ranked its faces and endings, and with D3 chose the arrangement, and but for a ferromagnet set the film's thinning and inner displacements and each slab's far face, which DFT holds as they are. r²SCAN+rVV10 in our DFT code (PAW, 480 eV, dipole correction) relaxed up to 6 Å on each side of the interface, and the same atoms of each slab alone, for up to three pairs of endings. The values are those of the pair with the highest work of separation less what its two cuts cost in the potential.", "check_against_measurements": {"summary": "The works were compared with published values for 30 pairs. The 6 pairs of solid elements, whose values rest on estimated surface energies, were 0.27 J/m² off (root mean square), but the 24 of a metal on a carbide, nitride or boride, mostly measured as liquid drops and then raised by 28% (the median by which the solid metals' calculated surface energies exceed their liquids' measured surface tensions), were 1.3 J/m² too high on average, and their differences hardly beat predicting none (1.15 against 1.26 J/m²). The work functions of 41 faces, nearly all of elements, were 0.31 eV off, and 0.11 eV too low on average. Works between other compounds, and the distance, are unchecked. About a fifth of the library was added after this comparison: most of its magnets, ordered alloys and semimetals, every crystal of over 24 atoms, and those with Pr, Nd or a noble gas.", "properties": {"work of separation": {"bar": "missed, with an error in a change of 1.18 J/m², against a bar of 0.45 and 1.44 for predicting no change", "least_change_taken_as_resolved": "1.45 J/m²"}, "contact potential": {"bar": "missed, with an error in a change of 0.41 eV, against a bar of 0.30 and 0.82 for predicting no change", "least_change_taken_as_resolved": "0.45 eV"}}}, "known_limit": "Where a line on other endings gives only their values, their warnings weren't printed. Such an ending may have a field, charge in its bands, next to no gap or rearranged atoms, as about half of those in a test of junctions did.", "warnings": ["Nothing tests whether the two crystals would react, or whether this interface could be grown. Other faces, endings or oxygen contents can give very different values."], "substrate": {"formula": "YPt3", "space_group": "Pm-3m", "lattice_lengths_A": [4.088, 4.088, 4.088], "face": "(100)", "cells_in_the_ending": 1, "outer_planes_before_relaxing": "Pt₂, YPt at 2.0 Å", "bare_work_function_eV": 5.34}, "film": {"formula": "MoP", "space_group": "P-6m2", "lattice_lengths_A": [3.229, 3.229, 3.18], "face": "(10-11)", "cells_in_the_ending": 1, "outer_planes_before_relaxing": "Mo, P at 0.4 Å, Mo at 2.1 Å, P at 2.5 Å", "bare_work_function_eV": 4.24}, "fit": "5 cells of MoP(10-11) on 4 of YPt₃(100), with [10-1-2] along [010], in 66.9 Å² and 108 atoms; the film is strained by +1.3% and −3.5% in the plane and +0.8% along its normal", "values": {"work_of_separation_J_per_m2": 4.15, "shortest_distance_across_A": 2.31, "contact_potential_eV": -1.1}, "standard_errors": {}, "definitions": {"work_of_separation_J_per_m2": "The energy to part the interface into two relaxed slabs, with the film still strained.", "shortest_distance_across_A": "The shortest distance between an atom of the substrate and one of the film.", "contact_potential_eV": "The film's work function less the substrate's, on the bare faces that join."}, "search": ["the learned potential PET-MAD, with D3's dispersion, relaxed 32 placings of 2 pairs of endings, and has a work of separation of 4.22 J/m² for this one", "YPt₃ ends, before relaxing and in one cell of its face, in Pt₂, YPt at 2.0 Å", "MoP ends, before relaxing and in one cell of its face, in Mo, P at 0.4 Å, Mo at 2.1 Å, P at 2.5 Å"], "other_endings": ["in the same DFT with YPt₃ ending in YPt, Pt₂ at 2.0 Å, which ranks 0.69 J/m² behind: contact potential +0.22 eV and work of separation 3.45 J/m²"], "bonding": "shortest distance across 2.31 Å (P–Pt, the film's atom first); contacts within 1.17 times their covalent radii and 0.7 Å of both atoms' shortest: P–Pt 7.5 per nm² at 2.31–2.64 Å, Mo–Pt 20.9 per nm² at 2.43–3.02 Å", "structure": {"cell_A": [[-8.176, 0.0, 0.0], [-4.088, -8.176, 0.0], [0.0, 0.0, 38.4]], "symbols": "Y Pt Pt Pt Y Pt Pt Pt Y Pt Pt Pt Y Pt Pt Pt Y Pt Pt Pt Y Pt Pt Pt Y Pt Pt Pt Y Pt Pt Pt Y Pt Pt Pt Y Pt Pt Pt Y Pt Pt Pt Y Pt Pt Pt P Mo P Mo P Mo P Mo P Mo P Mo P Mo P Mo P Mo P Mo P Mo P Mo P Mo P Mo P Mo P Mo P Mo P Mo P Mo P Mo P Mo P Mo P Mo P Mo P Mo P Mo P Mo P Mo P Mo P Mo", "substrate_atoms": 48, "positions_from_the_learned_potential_A": [[-8.18, -4.09, 7.49], [-6.14, -2.04, 7.8], [-8.18, -2.04, 9.68], [-6.13, -4.09, 9.68], [-8.18, -4.09, 11.74], [-6.13, -2.04, 11.77], [-8.18, -2.04, 13.79], [-6.14, -4.09, 13.77], [-8.16, -4.05, 15.84], [-6.1, -2.05, 15.79], [-8.44, -2.03, 18.23], [-6.16, -3.91, 17.89], [-4.09, -4.09, 7.49], [-2.05, -2.04, 7.8], [-4.09, -2.04, 9.68], [-2.04, -4.09, 9.68], [-4.09, -4.09, 11.74], [-2.04, -2.04, 11.77], [-4.08, -2.04, 13.78], [-2.04, -4.08, 13.8], [-4.11, -4.09, 15.82], [-2.07, -2.04, 15.89], [-4.04, -2.05, 18.02], [-10.22, -4.28, 17.74], [-8.18, -8.18, 7.49], [-6.14, -6.13, 7.8], [-8.18, -6.13, 9.68], [-6.13, -8.17, 9.68], [-8.18, -8.18, 11.74], [-6.13, -6.13, 11.77], [-8.18, -6.12, 13.79], [-2.04, -0.01, 13.8], [-8.19, -8.17, 15.83], [-6.14, -6.08, 15.79], [-8.24, -6.2, 18.0], [-6.13, -7.97, 17.76], [-4.09, -8.18, 7.49], [-10.22, -6.13, 7.8], [-4.09, -6.13, 9.68], [-10.22, -8.17, 9.68], [-4.09, -8.18, 11.74], [-10.22, -6.13, 11.77], [-4.09, -6.14, 13.79], [-6.14, -0.0, 13.78], [-8.17, -0.04, 15.85], [-10.23, -6.18, 15.79], [-4.14, -6.06, 17.99], [-6.16, -0.19, 17.89], [-7.43, -5.34, 30.91], [-9.79, -5.34, 30.38], [-9.16, -6.97, 28.75], [-7.41, -5.34, 28.37], [-6.82, -6.97, 26.64], [-9.17, -6.97, 26.27], [-8.57, -5.34, 24.52], [-6.84, -6.97, 24.18], [-10.32, -6.97, 22.4], [-8.58, -5.35, 22.06], [-7.93, -7.04, 20.2], [-2.1, -0.58, 20.12], [-3.34, -3.7, 30.91], [-5.7, -3.7, 30.38], [-5.07, -5.34, 28.75], [-3.32, -3.7, 28.37], [-2.73, -5.34, 26.64], [-5.08, -5.34, 26.27], [-4.49, -3.7, 24.53], [-2.75, -5.34, 24.18], [-6.24, -5.34, 22.4], [-4.49, -3.7, 22.06], [-3.84, -5.27, 20.2], [-10.31, -6.89, 20.01], [-7.43, -2.07, 30.91], [-1.61, -2.07, 30.38], [-9.16, -3.7, 28.75], [-7.41, -2.07, 28.37], [-6.82, -3.7, 26.64], [-9.17, -3.7, 26.27], [-8.56, -2.07, 24.53], [-6.83, -3.71, 24.17], [-2.13, -3.71, 22.49], [-8.57, -2.07, 22.1], [-7.91, -3.72, 20.2], [-6.22, -5.43, 20.0], [-3.34, -0.43, 30.91], [-5.7, -0.43, 30.38], [-5.07, -2.07, 28.75], [-3.32, -0.43, 28.37], [-2.73, -2.07, 26.64], [-5.08, -2.07, 26.27], [-4.49, -0.43, 24.53], [-2.75, -2.07, 24.2], [-6.23, -2.07, 22.4], [-4.49, -0.43, 22.06], [-3.91, -2.07, 20.32], [-2.09, -3.55, 20.12], [-11.52, -6.97, 30.91], [-5.7, -6.97, 30.38], [-0.98, -0.43, 28.75], [-11.5, -6.97, 28.37], [-6.82, -0.43, 26.64], [-0.99, -0.43, 26.27], [-4.48, -6.97, 24.52], [-6.83, -0.43, 24.17], [-2.13, -0.42, 22.49], [-4.5, -6.96, 22.05], [-7.92, -0.42, 20.2], [-6.23, -2.07, 19.98]], "relaxed_positions_A": [[-8.18, -4.09, 7.49], [-6.14, -2.04, 7.8], [-8.18, -2.04, 9.68], [-6.13, -4.09, 9.68], [-8.18, -4.09, 11.74], [-6.13, -2.04, 11.77], [-8.19, -2.05, 13.8], [-6.14, -4.09, 13.77], [-8.17, -4.07, 15.84], [-6.11, -2.05, 15.78], [-8.4, -2.06, 18.24], [-6.17, -3.94, 17.85], [-4.09, -4.09, 7.49], [-2.05, -2.04, 7.8], [-4.09, -2.04, 9.68], [-2.04, -4.09, 9.68], [-4.09, -4.09, 11.74], [-2.04, -2.04, 11.77], [-4.07, -2.05, 13.78], [-2.04, -4.09, 13.81], [-4.12, -4.09, 15.83], [-2.07, -2.05, 15.89], [-4.07, -2.06, 18.02], [-10.23, -4.26, 17.73], [-8.18, -8.18, 7.49], [-6.14, -6.13, 7.8], [-8.18, -6.13, 9.68], [-6.13, -8.17, 9.68], [-8.18, -8.18, 11.74], [-6.13, -6.13, 11.77], [-8.18, -6.13, 13.8], [-2.04, -0.01, 13.81], [-8.21, -8.18, 15.83], [-6.14, -6.09, 15.81], [-8.24, -6.2, 18.0], [-6.13, -8.02, 17.73], [-4.09, -8.18, 7.49], [-10.22, -6.13, 7.8], [-4.09, -6.13, 9.68], [-10.22, -8.17, 9.68], [-4.09, -8.18, 11.74], [-10.22, -6.13, 11.77], [-4.09, -6.14, 13.8], [-6.14, -0.01, 13.77], [-8.16, -0.04, 15.84], [-10.22, -6.19, 15.81], [-4.15, -6.08, 18.0], [-6.16, -0.17, 17.86], [-7.39, -5.32, 30.92], [-9.75, -5.32, 30.39], [-9.12, -6.96, 28.76], [-7.37, -5.32, 28.38], [-6.78, -6.96, 26.65], [-9.13, -6.96, 26.28], [-8.54, -5.32, 24.53], [-6.81, -6.95, 24.18], [-10.3, -6.96, 22.41], [-8.57, -5.33, 22.06], [-7.94, -7.01, 20.22], [-2.08, -0.53, 20.06], [-3.3, -3.69, 30.92], [-5.66, -3.69, 30.39], [-5.03, -5.32, 28.76], [-3.28, -3.69, 28.38], [-2.69, -5.32, 26.65], [-5.04, -5.32, 26.28], [-4.46, -3.69, 24.54], [-2.72, -5.33, 24.19], [-6.21, -5.33, 22.41], [-4.47, -3.69, 22.07], [-3.85, -5.27, 20.22], [-10.32, -6.87, 19.98], [-7.39, -2.05, 30.92], [-1.57, -2.05, 30.39], [-9.12, -3.69, 28.76], [-7.37, -2.05, 28.38], [-6.78, -3.69, 26.65], [-9.13, -3.69, 26.28], [-8.53, -2.05, 24.54], [-6.81, -3.69, 24.17], [-2.12, -3.7, 22.49], [-8.56, -2.05, 22.1], [-7.9, -3.7, 20.22], [-6.23, -5.43, 19.98], [-3.3, -0.42, 30.92], [-5.66, -0.42, 30.39], [-5.03, -2.05, 28.76], [-3.28, -0.42, 28.38], [-2.69, -2.05, 26.65], [-5.04, -2.05, 26.28], [-4.46, -0.42, 24.54], [-2.72, -2.06, 24.2], [-6.2, -2.05, 22.42], [-4.47, -0.41, 22.07], [-3.88, -2.05, 20.32], [-2.08, -3.59, 20.07], [-11.48, -6.96, 30.92], [-5.66, -6.96, 30.39], [-0.94, -0.42, 28.76], [-11.46, -6.96, 28.38], [-6.78, -0.42, 26.65], [-0.95, -0.42, 26.28], [-4.46, -6.96, 24.53], [-6.8, -0.41, 24.17], [-2.12, -0.42, 22.49], [-4.48, -6.95, 22.06], [-7.91, -0.4, 20.24], [-6.23, -2.05, 19.99]], "largest_force_eV_per_A": 0.058}, "run_times": ["structure search with the learned potential PET-MAD and D3 (108 atoms): 196 s on 16 vCPUs (AMD EPYC).", "r²SCAN+rVV10 relaxation of a slab in our DFT code, 5 runs (48 to 108 atoms): 40 to 185 s each on 16 vCPUs (AMD EPYC, Intel Xeon).", "r²SCAN+rVV10 single point of a slab in our DFT code, 5 runs (48 to 108 atoms): 32 to 178 s each on 16 vCPUs (AMD EPYC, Intel Xeon)."]}